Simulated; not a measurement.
{"formula": "PrPd2Al", "space_group": "Pnma", "property": "electric field gradients and quadrupole couplings", "method": {"name": "r²SCAN", "program": "our DFT code", "known_error": "In our tests on 74 crystals, 83 quadrupole couplings of various elements lay typically 10% from the measured ones, and within 25% four times in five, though small ones can be far off."}, "notes": ["The gradients are for atoms at rest. Vzz is the tensor's principal value of largest size. A coupling is the size of eQVzz/h, for the isotope's tabulated quadrupole moment Q (Stone, IAEA, INDC(NDS)-0833, 2021).", "The gradient at Pd is what is left of large parts that cancel. In our repeats of gradients over 0.3 × 10²¹ V/m² that passed our other checks, our DFT code's and VASP's sizes differed by over a quarter at 3 of 36 sites of Pd and 12 of 55 of Pt.", "In our tests on five metals of lanthanides with 4f in the core, each relaxed in both codes, our DFT code's and VASP's gradients at atoms other than the lanthanide and Pt differed by up to a quarter, and small ones and their asymmetries by more.", "Any hyperfine field from the 4f moments of Pr is left out.", "The remaining notes are on the crystal's structure and ground state.", "Pr is calculated as trivalent, with its 4f electrons held in the core, so their moment and levels are left out. Its PAW file is pslibrary's, regenerated with an added f projector that was set by agreement with VASP."], "caution": "Some of these results are doubtful; see the notes after them.", "values": {"sites": {"Pr": {"Vzz_1e21_V_per_m2": null}, "Pd": {"Vzz_1e21_V_per_m2": -7.76, "asymmetry": 0.73, "isotope": "105Pd", "quadrupole_coupling_size_MHz": 124, "highest_NQR_line_MHz": 34.3}, "Al": {"Vzz_1e21_V_per_m2": 2.01, "asymmetry": 0.1, "Vzz_axis": "at 84° to its shortest bond (to Pd)", "isotope": "27Al", "quadrupole_coupling_size_MHz": 7.11, "highest_NQR_line_MHz": 2.13}}}, "structure": {"cell": {"a": 7.552, "b": 7.027, "c": 5.908}, "sites": [["Pr", "4c", 0.0328, 0.25, 0.1546], ["Pd", "8d", 0.1751, 0.0534, 0.5879], ["Al", "4c", 0.3796, 0.25, 0.8451]], "relaxed_in": "r²SCAN", "starting_structure": "a calculated one from the Materials Project"}, "ground_state": {"method": "r²SCAN", "program": "our DFT code", "energy_above_hull_meV_per_atom": 0, "magnetic_order_without_4f_moments": "none"}, "notes_on_the_results": {"notes": ["In 10²¹ V/m², Vzz comes out as +4.91 (asymmetry 0.27) at Pr. That isn't given as a value, since the 4f electrons are frozen as a round shell, which leaves out their own gradient.", "Among the atoms of Al, Vzz lies along 2 different directions.", "By Löwdin's projections, Al's p orbital along the axis of Vzz holds 0.70 electrons, and the two across it 0.83 each on average. These counts move charge from anions to cations, so they compare only between sites with like neighbours, and to about 0.03 electron. In our tests an imbalance of under 0.2 electron followed the gradient poorly.", "At Pd, a coarser mesh of k-points may change the gradient by up to a quarter, or by 0.04 × 10²¹ V/m² where it is small."]}, "run_times": {"this_property": ["Our DFT code, r²SCAN single point with electric field gradients, 2 runs (16 atoms): 24 s (630 k-points) and 25 s (300 k-points) on 16 vCPUs (AMD EPYC).", "Our DFT code, r²SCAN single point (16 atoms, 300 k-points): 20 s on 16 vCPUs (AMD EPYC).", "Together these used 18 vCPU-minutes."]}}